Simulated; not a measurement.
{"formula": "Rb2InSnBr5", "space_group": "Cmc2_1", "property": "orbital make-up of the electronic states", "method": {"name": "r²SCAN+rVV10, with Löwdin's projections of the states", "program": "our DFT code", "known_error": "In our tests on 61 crystals, our DFT code and VASP agreed within 0.05 eV on a centre and 1 point on a share nine times in ten, but another choice of orbitals often changes a share by 10 to 60% of itself, and typically moves a centre by 0.1 eV, or by 0.3 for an early metal's d and 0.7 for a metal's p."}, "notes": ["Our DFT code projects the states on free atoms' orbitals, made orthogonal by Löwdin's method, and our own script averages over energy, so counts and shares are approximate.", "A shell's centre is the mean energy of the middle 80% of its filled states, over all its element's atoms, and its marks are the means around their 10% and 90% points. Its count includes its share of the bonds, so a formally empty shell has one too.", "Energies are from the valence-band top, and states are counted down to −17 eV. A shell may have gaps between its marks, so its centre is a mean and needn't be a level. Weight in a distant band can pull a mark far out, and the centre too.", "The shares of the highest filled and the lowest empty state are means over any states that are degenerate with them. Those within 0.3 eV can differ, since a flatter band nearby can outweigh that state.", "The rest of the states lies in shells that aren't named, such as most elements' outer s, or in no orbital, as between the atoms. Most metals' empty p shells aren't projected on, so their neighbours' counts and shares take in part of that weight.", "These states are calculated without spin–orbit coupling, which would split Br 4p, In 5p, Rb 4p and Sn 5p.", "The remaining notes are on the crystal's structure and ground state.", "The gap of a halide in r²SCAN+rVV10 is typically 25 to 35% too narrow, by our tests."], "caution": "The crystal's structure or ground state is in some doubt; see the notes after the results.", "structure": {"cell": {"a": 4.442, "b": 22.558, "c": 12.775}, "sites": [["Rb", "4a", 0, 0.1187, 0], ["Rb", "4a", 0, 0.1217, 0.4267], ["In", "4a", 0, 0.4993, 0.2113], ["Sn", "4a", 0, 0.222, 0.7145], ["Br", "4a", 0, 0.09, 0.7125], ["Br", "4a", 0, 0.2856, 1.0592], ["Br", "4a", 0, 0.2872, 0.3701], ["Br", "4a", 0, 0.3511, 0.714], ["Br", "4a", 0, 0.4993, 0.9513]], "relaxed_in": "r²SCAN+rVV10", "starting_structure": "a calculated one from the Alexandria database"}, "values": {"filled_shells": {"Rb 4p": {"electrons_per_atom": 6.0, "centre_eV": -11.11, "lower_mark_eV": -11.2, "upper_mark_eV": -11.0}, "In 5s": {"electrons_per_atom": 1.9, "centre_eV": -3.16, "lower_mark_eV": -5.3, "upper_mark_eV": -0.4}, "In 5p": {"electrons_per_atom": 1.0, "centre_eV": null, "lower_mark_eV": null, "upper_mark_eV": -1.2}, "Sn 5s": {"electrons_per_atom": 2.0, "centre_eV": -5.68, "lower_mark_eV": -7.8, "upper_mark_eV": -0.9}, "Sn 5p": {"electrons_per_atom": 1.5, "centre_eV": null, "lower_mark_eV": null, "upper_mark_eV": -2.8}, "Br 4p": {"electrons_per_atom": 5.5, "centre_eV": -2.96, "lower_mark_eV": -4.4, "upper_mark_eV": -1.8}}, "shares_within_0.3_eV_of_the_valence_band_top_percent": {"Br 4p": 49, "In 5s": 38, "Sn 5s": 6, "In 5p": 4, "Sn 5p": 1, "the rest": 2}, "shares_within_0.3_eV_of_the_conduction_band_bottom_percent": {"In 5p": 41, "Sn 5p": 36, "Br 4p": 10, "In 5s": 1, "the rest": 13}, "shares_of_the_highest_filled_state_percent": {"Br 4p": 51, "In 5s": 39, "Sn 5s": 6, "In 5p": 2, "the rest": 1}, "shares_of_the_lowest_empty_state_percent": {"Sn 5p": 76, "Br 4p": 7, "In 5p": 5, "the rest": 13}}, "ground_state": {"method": "r²SCAN+rVV10", "program": "our DFT code", "energy_above_hull_meV_per_atom": 70, "magnetic_order": "none"}, "notes_on_the_results": {"notes": ["Part of In 5p lies far down, among the s bands, which pull its lower mark down to −15.2 eV, and can pull its centre too, which comes out at −4.76 eV, so neither is given as a value.", "Part of Sn 5p lies far down, among the s bands, which pull its lower mark down to −14.9 eV, and can pull its centre too, which comes out at −5.01 eV, so neither is given as a value.", "The highest energy at which Rb 4p holds most of the states is −11.01 eV, and the next band begins 3.60 eV above that.", "The remaining notes are on the crystal's structure and ground state.", "The crystal's relaxation moved far from the starting structure."]}, "run_times": {"this_property": ["Our DFT code, r²SCAN+rVV10 single point with density of states (18 atoms, 108 k-points, 845-point k-mesh for the density of states): 2.9 min on 16 vCPUs (Intel Xeon)."]}}